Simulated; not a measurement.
{"formula": "Sr2IrP", "space_group": "Amm2", "property": "relaxed structure and formation energy", "method": {"name": "r²SCAN+rVV10", "program": "our DFT code"}, "notes": ["A learned potential took the relaxation's first steps, and DFT finished it. No distortion of lower symmetry was looked for, except any that an order of spins or orbitals brings, so the crystal may be unstable against one.", "The values with spin–orbit coupling rest on a further run, with no atom moved. All the others leave it out. In our tests on six compounds, our DFT code and VASP differed by 0.01 eV per atom on average in the coupling's effect on the formation energy.", "The hull is built from a list of measured and predicted phases of these elements, in the same method. Most of those were relaxed by a learned potential and then loosely by DFT, which in a few left the potential's cell as it was.", "In our tests the cohesive energies of 22 transition metals missed by 0.4 eV per atom on average, and a compound carries its elements' errors in proportion.", "The states at the Fermi level are averaged over about 0.1 eV.", "A label such as Sr1 counts that element's sites, in the structure's order.", "The formation energy is relative to fcc Sr (ferromagnetic in r²SCAN+rVV10, unlike the real metal; the moments lower that metal by about 8 meV per Sr atom), fcc Ir and black P (measured enthalpies usually start from red P or else from white P, which lies higher).", "Our list of phases has no other structure of this formula, so none was compared."], "structure": {"cell": {"a": 4.4, "b": 4.693, "c": 9.983}, "sites": [["Sr", "2a", 0, 0, 0], ["Sr", "2b", 0.5, 0, 0.2981], ["Ir", "2a", 0, 0, 0.6879], ["P", "2b", 0.5, 0, 0.6125]], "relaxed_in": "r²SCAN+rVV10", "before_relaxation": {"source": "a calculated one from the Alexandria database", "space_group": "Amm2", "cell": {"a": 4.387, "b": 4.73, "c": 10.215}, "sites": [["Sr", "2a", 0, 0, 0], ["Sr", "2b", 0.5, 0, 0.2949], ["Ir", "2a", 0, 0, 0.6899], ["P", "2b", 0.5, 0, 0.6082]]}}, "values": {"formation_energy_eV_per_atom": -0.8, "energy_above_hull_meV_per_atom": 111, "cohesive_energy_eV_per_atom": 4.56, "band_gap_eV": 0.0, "states_at_fermi_level_per_eV_per_atom": 0.28, "unenhanced_sommerfeld_coefficient_mJ_per_K2_per_mol_of_atoms": 0.67, "density_g_per_cm3": 6.42, "volume_Å3_per_atom": 25.76, "magnetic_order": "none", "formation_energy_with_spin_orbit_eV_per_atom": -0.783, "band_gap_with_spin_orbit_eV": 0.0, "states_at_fermi_level_with_spin_orbit_per_eV_per_atom": 0.29, "dimensions_of_bonding": 3, "is_polar": true, "nearest_neighbours_Å": {"Ir–P": 2.32, "Sr–P": 2.99, "Sr–Ir": 3.0}, "neighbours": {"Sr1": "3 Ir (2 at 3.00 and 1 at 3.12 Å), 4 P at 3.41 Å and 6 Sr (2 at 3.70 and 4 at 3.80 Å)", "Sr2": "3 P (2 at 2.99 and 1 at 3.14 Å), 4 Ir at 3.40 Å and 6 Sr (2 at 3.70 and 4 at 3.80 Å)", "Ir": "2 P at 2.32 Å (142° apart) and 3 Sr (2 at 3.00 and 1 at 3.12 Å)", "P": "2 Ir at 2.32 Å (142° apart) and 7 Sr (2 at 2.99, 1 at 3.14 and 4 at 3.41 Å)"}, "lowest_mixture_of_other_formulas": [{"formula": "Sr5P3", "space_group": "P6_3/mcm", "share_of_atoms": 0.571, "formation_energy_eV_per_atom": -1.217, "structure_is_by_analogy": true}, {"formula": "SrIr2", "space_group": "Fd-3m", "share_of_atoms": 0.321, "formation_energy_eV_per_atom": -0.304, "structure_is_from": "the Materials Project"}, {"formula": "SrIrP", "space_group": "P2_13", "share_of_atoms": 0.107, "formation_energy_eV_per_atom": -1.107, "structure_is_from": "the Materials Project"}], "energy_above_that_mixture_meV_per_atom": 111}, "notes_on_the_results": {"notes": ["Through its 4 P, Sr1 shares edges with 6 Sr, and corners with 12 Sr (Sr–P–Sr 71 to 142°). Through its 3 P, Sr2 shares edges with 2 Sr, and corners with 14 Sr (Sr–P–Sr 71 to 138°). That count leaves out Ir.", "No lower state came from starting with parallel or opposed spins.", "It has no gap, as the valence and conduction bands overlap, by at least 0.42 eV.", "With spin–orbit coupling it has no gap, as the valence and conduction bands overlap by at least 0.30 eV. Without it there is none, as they overlap by at least 0.42 eV. The two overlaps come from different k-points, so a change in them needn't all be the coupling's."], "on_the_method": {"known_error": "On compounds with a large volume per atom in our tests, it missed measured formation enthalpies by 0.06 eV per atom and volumes by 1.7% on average. Its competing phases and elements may have used any of our builds. Put on one zero, their energies agreed within 0.13 meV per atom in nine of ten, but about one magnetic run in fifty ended in another state."}}, "run_times": {"relaxation_and_ground_state": ["The learned potential PET-MAD, first guess at the structure, which DFT may not use (4 atoms): 17 s on 4 vCPUs (AMD EPYC).", "Our DFT code, r²SCAN+rVV10 single point, 8 runs: from 7 s (4 atoms, 96 k-points, spin-polarised) to 25 s (8 atoms, 168 k-points, spin-polarised, light settings) on 4 vCPUs, summing to 2.1 min.", "Our DFT code, r²SCAN+rVV10 single point, 2 runs (8 atoms, spin-polarised, light settings): 10 s (192 k-points) and 10 s (168 k-points) on 16 vCPUs (Intel Xeon).", "Our DFT code, r²SCAN+rVV10 relaxation (4 atoms, 420 k-points, 9 steps): 34 s on 4 vCPUs (Intel Xeon).", "Our DFT code, r²SCAN+rVV10 relaxation (4 atoms, 2,048 k-points, 4 steps): 35 s on 16 vCPUs (Intel Xeon).", "Our DFT code, r²SCAN+rVV10 single point with band energies, 2 runs (4 atoms, 420 k-points): 4 s (bands at 335 k-points) and 10 s (bands at 1,160 k-points) on 16 vCPUs (AMD EPYC).", "Our DFT code, r²SCAN+rVV10 single point with band energies, 2 runs (4 atoms, 420 k-points, bands at 30 k-points): 12 to 17 s each on 4 vCPUs (Intel Xeon).", "Our DFT code, r²SCAN+rVV10 single point with density of states (4 atoms, 1,296 k-points): 16 s on 16 vCPUs (Intel Xeon).", "Our DFT code, r²SCAN+rVV10+SOC single point with density of states (4 atoms, 1,296 k-points): 13 s on 16 vCPUs (AMD EPYC).", "Our DFT code, r²SCAN+rVV10+SOC single point with band energies (4 atoms, 1,296 k-points, bands at 13 k-points): 31 s on 16 vCPUs (Intel Xeon).", "Together these used 48 vCPU-minutes."]}}